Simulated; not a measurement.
{"series": "Ru(acac)2(CO)2* → Ru(CH3C(O)CHC(CH2)O)(acac)(CO)2* + H* (acac is acetylacetonate, C5H7O2) on Ru(0001)", "what_changes": "the layer that covers the face", "about": "These values are gathered from the members' own records, and the series may have further members that aren't given here. A pair of members is compared in the methods that have both. The methods disagree on it if two put it in opposite orders, each by more than any stated margin, and it's otherwise too close to tell if one is within that margin. Signs are counted likewise. A percentage is null where the mean size is within the margin. Agreement between methods doesn't show that they're right.", "quantities": [{"quantity": "the top above the free molecule, in eV", "methods_and_checks": ["Plane-wave PAW DFT. rev-vdW-DF2 made the structures and vibrations, from starts that learned potentials proposed, and r²SCAN+rVV10, optB88-vdW and RPBE are single points on those structures. optB88-vdW is close kin to rev-vdW-DF2, so their agreement shows little. RPBE has no dispersion, so it binds large fragments too weakly, to the slab and to each other. A star marks what is adsorbed. Energies are electronic, with no zero-point energy unless they say so. PET-MAD ran with D3 dispersion. A covered cell keeps its whole layer, and no barrier to getting through that is counted. Against 15 barriers of small molecules on Ru, Rh, Ir and NiAl, derived from measurements (three are those of functionals that match molecular beams, one of them RPBE), the mean absolute error was 0.41 eV (46% of the mean size) in rev-vdW-DF2, 0.50 (55%) in r²SCAN+rVV10, 0.35 (39%) in optB88-vdW and 0.16 (18%) in RPBE. On average rev-vdW-DF2 put the 7 from the gas 0.56 eV (77%) too low, the 5 splittings on the surface 0.29 eV (31%) too low and the 3 recombinations 0.28 eV (22%) too high. In rev-vdW-DF2, 29 differences between them of over 0.2 eV (0.87 on average) were 58% off, and 86% had the right sign. So rev-vdW-DF2 missed our pass mark (0.2 eV and 25%, with differences under 50% off and 85% right in sign). RPBE met it. Trends between faces are barely tested. No measured case had a halogen, a precursor or a large ligand, or was on Mo or a silicide. That check is of clean faces. Among spectators only two values were checked, water's binding among O on Ru and CO's barrier to burning among O on Rh (with 0.44 of a layer, against the measured 0.5), and the mean absolute error was 0.18 eV (20% of the mean size) in rev-vdW-DF2, 0.33 (37%) in r²SCAN+rVV10, 0.18 (21%) in optB88-vdW and 0.27 (30%) in RPBE. These are too few for a pass."], "members": [{"member": "none", "rev-vdW-DF2": -2.84, "r²SCAN+rVV10": -3.65, "optB88-vdW": -2.69, "RPBE": 0.58}, {"member": "acac*, 2 in the cell, or 1.3 a nm² (acac is acetylacetonate, C5H7O2)", "note": "Its own record lists doubts.", "rev-vdW-DF2": -2.33, "r²SCAN+rVV10": -3.12, "optB88-vdW": -2.39, "RPBE": 1.15}, {"member": "acac*, 3 in the cell, or 1.9 a nm² (acac is acetylacetonate, C5H7O2)", "note": "Its own record lists doubts.", "rev-vdW-DF2": -1.99, "r²SCAN+rVV10": -3.03, "optB88-vdW": -2.09, "RPBE": 2.43}, {"member": "NH*, 6 in the cell, or 3.8 a nm²", "note": "Its own record lists doubts.", "rev-vdW-DF2": -2.14, "r²SCAN+rVV10": -2.85, "optB88-vdW": -2.04, "RPBE": 1.41}, {"member": "C2H5*, 7 in the cell, or 4.4 a nm²", "note": "Its own record lists doubts. ", "rev-vdW-DF2": -1.42, "r²SCAN+rVV10": -2.18, "optB88-vdW": -1.62, "RPBE": 3.27}, {"member": "CH3*, 8 in the cell, or 5.0 a nm²", "note": "Its own record lists doubts.", "rev-vdW-DF2": -1.36, "r²SCAN+rVV10": -2.01, "optB88-vdW": -1.63, "RPBE": 2.6}, {"member": "H*, 8 in the cell, or 5.0 a nm²", "note": "Its own record lists doubts.", "rev-vdW-DF2": -2.67, "r²SCAN+rVV10": -3.45, "optB88-vdW": -2.54, "RPBE": 0.8}, {"member": "O*, 8 in the cell, or 5.0 a nm²", "note": "Its own record lists doubts.", "rev-vdW-DF2": -2.49, "r²SCAN+rVV10": -3.25, "optB88-vdW": -2.35, "RPBE": 1.23}, {"member": "CO*, 9 in the cell, or 5.7 a nm²", "note": "Its own record lists doubts.", "rev-vdW-DF2": -2.94, "r²SCAN+rVV10": -3.57, "optB88-vdW": -2.65, "RPBE": 2.07}, {"member": "NH*, 9 in the cell, or 5.7 a nm²", "note": "Its own record lists doubts.", "rev-vdW-DF2": -2.15, "r²SCAN+rVV10": -2.85, "optB88-vdW": -2.03, "RPBE": 1.48}, {"member": "H*, 12 in the cell, or 7.5 a nm²", "note": "Its own record lists doubts.", "rev-vdW-DF2": -2.43, "r²SCAN+rVV10": -3.19, "optB88-vdW": -2.34, "RPBE": 1.04}, {"member": "O*, 12 in the cell, or 7.5 a nm²", "note": "Its own record lists doubts.", "rev-vdW-DF2": -1.84, "r²SCAN+rVV10": -2.57, "optB88-vdW": -1.77, "RPBE": 1.94}, {"member": "Si*, 20 in the cell, or 12.6 a nm²", "note": "Its own record lists doubts. ", "rev-vdW-DF2": -0.28, "r²SCAN+rVV10": -0.83, "optB88-vdW": -0.29, "RPBE": 2.54}, {"member": "Al*, 21 in the cell, or 13.2 a nm²", "note": "Its own record lists doubts.", "rev-vdW-DF2": -1.98, "r²SCAN+rVV10": -2.59, "optB88-vdW": -2.23, "RPBE": 1.35}, {"member": "Si*, 25 in the cell, or 15.7 a nm²", "note": "Its own record lists doubts.", "rev-vdW-DF2": -0.25, "r²SCAN+rVV10": -0.49, "optB88-vdW": -0.43, "RPBE": 1.68}, {"member": "Zn*, 25 in the cell, or 15.7 a nm²", "rev-vdW-DF2": 1.09, "r²SCAN+rVV10": 0.69, "optB88-vdW": 0.9, "RPBE": 3.18}, {"member": "B*, 38 in the cell, or 23.9 a nm²", "note": "Its own record lists doubts.", "rev-vdW-DF2": -0.69, "r²SCAN+rVV10": -0.7, "optB88-vdW": -0.76, "RPBE": 1.64}], "agreement": {"margin": 0.05, "all methods but RPBE": {"on_each_member's_sign": {"agree": 17, "disagree": 0}, "on_each_pair's_order": {"agree": 122, "disagree": 8, "too_close_to_tell": 6}}, "all methods": {"on_each_member's_sign": {"agree": 1, "disagree": 16}, "on_each_pair's_order": {"agree": 99, "disagree": 33, "too_close_to_tell": 4}}, "r²SCAN+rVV10 against rev-vdW-DF2": {"on_each_member's_sign": {"agree": 17, "disagree": 0}, "on_each_pair's_order": {"agree": 128, "disagree": 4, "too_close_to_tell": 4}, "mean_difference": -0.643, "mean_absolute_difference_as_percent_of_the_mean_size": 35.4, "mean_absolute_difference_in_changes_between_members_as_percent_of_their_mean_size": 20.8}, "optB88-vdW against rev-vdW-DF2": {"on_each_member's_sign": {"agree": 17, "disagree": 0}, "on_each_pair's_order": {"agree": 124, "disagree": 3, "too_close_to_tell": 9}, "mean_difference": -0.0141, "mean_absolute_difference_as_percent_of_the_mean_size": 7.8, "mean_absolute_difference_in_changes_between_members_as_percent_of_their_mean_size": 16.2}, "RPBE against rev-vdW-DF2": {"on_each_member's_sign": {"agree": 1, "disagree": 16}, "on_each_pair's_order": {"agree": 104, "disagree": 28, "too_close_to_tell": 4}, "mean_difference": 3.48, "mean_absolute_difference_as_percent_of_the_mean_size": 191.3, "mean_absolute_difference_in_changes_between_members_as_percent_of_their_mean_size": 78.7}}}]}